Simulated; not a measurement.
{"property": "binding energies and charge levels of a defect pair", "host": "monoclinic HfO₂", "formula": "HfO2", "space_group": "P2_1/c", "defect": "S on a site of O next to a vacancy of O", "symbol": "S_O–v_O", "method": "The defects' values and the gaps are calculated by DFT, and not measured. The main ones are the hybrid HSE06's, with PBE0's and r²SCAN's beside them where those were obtained. The program is the DFT code, a plane-wave PAW code, at 420 eV, with one mean-value k-point in each supercell. In every functional the cell is held at r²SCAN's lattice, and the host's sites and the distances between them are r²SCAN's. At each charge r²SCAN relaxed many starts in the small cell (sites, bonds made or broken, spins and random moves), and the best of those in the main cell. HSE06 then relaxed the best few at the charges that might be stable, with further starts where a carrier might settle on one atom. PBE0, whose gap is wider, relaxed HSE06's lowest states again. Charged cells have Kumagai and Oba's correction (Phys. Rev. B 89, 195205), by our own code, with the static permittivity. Band edges are the perfect crystal's in the same functional, a hybrid's from a coarse mesh plus r²SCAN's change to a fine one, and they aren't shifted to the measured gap. As a check of the size, r²SCAN's lowest structures were relaxed again in the large cell. There is no spin–orbit coupling, dispersion term or vibrational energy. Each run's spin is collinear and fixed. Open shells with no net spin were tried only on dangling bonds in a covalent crystal, or where some moments had turned over by themselves. Holes on separate anions were mostly tried only with parallel spins, so their net spin is undecided.", "known_error": "Against 60 measured levels of pairs, most of them in Si and none a deep one in an oxide, this method's HSE06 missed by 0.09 eV on average and by at most 0.42, so close levels or spins may be in the wrong order, and 14 of the 60 came out metastable or at or beyond a band's edge. Against 18 measured binding energies HSE06 missed by 0.21 eV on average and by at most 0.74, nearly always binding too strongly. Other functionals' values weren't checked against measurements. Levels in wide-gap oxides and nitrides are probably less sure, since they move with the share of exact exchange. The large cell moved about 95% of r²SCAN's levels and bindings by 0.09 eV or less, though it tends to move a layered host's further. Searching 61 defects again, with three times the random moves, found a lower state in HSE06 for 5 of them, by 0.2 to 0.5 eV, and at 7 of 183 stable charges.", "definitions": "The two parts are nearest neighbours of their kinds of site, except where an atom has left its site and joins them, and an interstitial lies beside its partner or on an atom beside it. A binding energy is the separate parts' energy less the pair's, so it's positive where they attract. At a fixed charge the parts share it in the cheapest way that their counted states allow, which may leave a hole (h⁺) or an electron (e⁻) to the crystal. At a given Fermi level each has its own stable charge, and electrons come and go at that level. A neutral defect is the lowest of its neutral state and its charged ones with their carriers given to the crystal, at the band's edge or self-trapped. Each charge has the lowest sites, shape and spin that were found for it, so a level may join states on unlike sites. Levels are thermodynamic. Stable charges, structures and unlabelled values are HSE06's. A level at or just beyond an edge is of a localised state, and may lie inside the real gap, above all where HSE06's is too narrow. Another functional's values are for the same charges, from its own valence band, and may lie outside its own gap. They're left out where no such state was obtained in it, or its lowest isn't counted. A state isn't counted if a carrier has over 30% of its weight spread on the far half of the atoms, so shallow, hydrogen-like levels are missing, and such a donor or acceptor shows as charged across the gap. Nor is one in which the host breaks down at an extreme charge, by joining its anions with more holes than the parts bring or by further atoms leaving their sites, though most that have a milder charge's shape do count, as do most pairs with v_O at +2. Such states weren't searched in full. A state's energy is its cell's less the perfect cell's, with its electrons exchanged at the valence band's top and no reservoir for its atoms. Its nearest atoms are in Å from its middle. An atom's moment is the spin in its share of the cell, which can be a neighbour's dangling bond's. A small v is a vacancy.", "notes_with_values_in_HSE06_unless_they_name_another_method": ["Some of these results are doubtful; see the notes after them."], "band_gap_eV": {"HSE06": 5.69, "PBE0": 6.45, "r2SCAN": 4.59}, "binding_energies": {"at_fixed_charge": [{"reaction": "S_O(+6) + v_O(+2) → S_O–v_O(+8)", "doubt": "Undecided, since in HSE06 it would move by -1.0 eV with the rearranged states that aren't counted.", "binding_eV": {"HSE06": -1.86, "PBE0": -1.87, "r2SCAN": -1.73, "r2SCAN_in_the_large_cell": -1.76}}, {"reaction": "S_O(+4) + v_O(+2) → S_O–v_O(+6)", "doubt": "Undecided, since in HSE06 it would move by +0.4 eV with the rearranged states that aren't counted.", "binding_eV": {"HSE06": -1.06, "PBE0": -1.06, "r2SCAN": -0.97}}, {"reaction": "S_O(+2) + v_O(+2) → S_O–v_O(+4)", "binding_eV": {"HSE06": 0.53, "PBE0": 0.53, "r2SCAN": 0.55, "r2SCAN_in_the_large_cell": 0.5}}, {"reaction": "S_O(0) + v_O(+2) → S_O–v_O(+2)", "binding_eV": {"HSE06": 1.4, "PBE0": 1.4, "r2SCAN": 1.37, "r2SCAN_in_the_large_cell": 1.42}}, {"reaction": "S_O(0) + v_O(+1) → S_O–v_O(+1)", "binding_eV": {"HSE06": 0.75, "PBE0": 0.74, "r2SCAN": 0.75, "r2SCAN_in_the_large_cell": 0.77}}, {"reaction": "S_O(0) + v_O(0) → S_O–v_O(0)", "binding_eV": {"HSE06": 0.34, "PBE0": 0.33, "r2SCAN": 0.34, "r2SCAN_in_the_large_cell": 0.35}}, {"reaction": "S_O(-1) + v_O(-1) → S_O–v_O(-2)", "binding_eV": {"HSE06": 0.52, "PBE0": 0.51, "r2SCAN": 0.45}}], "by_fermi_level_in_HSE06": [{"fermi_level": "the host's own trapped hole's", "reaction": "S_O(+8) + v_O(+2) + 2 e⁻ → S_O–v_O(+8)", "doubt": "Undecided, since in HSE06 it would move by -0.3 eV with the rearranged states that aren't counted.", "binding_eV": {"HSE06": -2.49}}, {"fermi_level": "mid-gap", "reaction": "S_O(0) + v_O(+2) → S_O–v_O(+2)", "binding_eV": {"HSE06": 1.4}}, {"fermi_level": "the conduction band's bottom", "reaction": "S_O(-1) + v_O(-2) → S_O–v_O(-2) + e⁻", "binding_eV": {"HSE06": 0.47}}], "between_neutral_defects_in_HSE06": {"binding_eV": {"HSE06": 0.34}, "with_their_carriers_in_the_crystal": []}}, "stable_charges_in_HSE06": [8, 6, 4, 2, 1, 0, -2], "charge_transition_levels": [{"transition": "(+8/+6)", "above_valence_band_eV": {"HSE06": 0.61, "PBE0": 0.99, "r2SCAN": -0.16}, "below_conduction_band_in_HSE06_eV": 5.07}, {"transition": "(+6/+4)", "above_valence_band_eV": {"HSE06": 0.67, "PBE0": 1.04, "r2SCAN": -0.09}, "below_conduction_band_in_HSE06_eV": 5.02}, {"transition": "(+4/+2)", "above_valence_band_eV": {"HSE06": 1.59, "PBE0": 1.97, "r2SCAN": 0.82, "r2SCAN_in_the_large_cell": 0.78}, "below_conduction_band_in_HSE06_eV": 4.1}, {"transition": "(+2/+1)", "above_valence_band_eV": {"HSE06": 4.29, "PBE0": 4.67, "r2SCAN": 3.48, "r2SCAN_in_the_large_cell": 3.49}, "below_conduction_band_in_HSE06_eV": 1.4}, {"transition": "(+1/0)", "above_valence_band_eV": {"HSE06": 4.43, "PBE0": 4.81, "r2SCAN": 3.71, "r2SCAN_in_the_large_cell": 3.72}, "below_conduction_band_in_HSE06_eV": 1.26}, {"transition": "(0/-2)", "above_valence_band_eV": {"HSE06": 5.35, "PBE0": 5.76, "r2SCAN": 4.53, "r2SCAN_in_the_large_cell": 4.55}, "below_conduction_band_in_HSE06_eV": 0.33}], "levels_of_metastable_charges_between": [{"transition": "(+8/+7)", "above_valence_band_eV": {"HSE06": 1.32, "r2SCAN": 0.39}, "below_conduction_band_in_HSE06_eV": 4.37}, {"transition": "(+6/+5)", "above_valence_band_eV": {"HSE06": 1.3, "r2SCAN": 0.34}, "below_conduction_band_in_HSE06_eV": 4.39}, {"transition": "(+5/+4)", "above_valence_band_eV": {"HSE06": 0.03, "r2SCAN": -0.52}, "below_conduction_band_in_HSE06_eV": 5.65}, {"transition": "(+4/+3)", "above_valence_band_eV": {"HSE06": 2.19, "r2SCAN": 1.25}, "below_conduction_band_in_HSE06_eV": 3.5}, {"transition": "(+3/+2)", "above_valence_band_eV": {"HSE06": 0.99, "r2SCAN": 0.39}, "below_conduction_band_in_HSE06_eV": 4.7}, {"transition": "(0/-1)", "above_valence_band_eV": {"HSE06": 5.35, "PBE0": 5.76, "r2SCAN": 4.52, "r2SCAN_in_the_large_cell": 4.52}, "below_conduction_band_in_HSE06_eV": 0.33}, {"transition": "(-1/-2)", "above_valence_band_eV": {"HSE06": 5.35, "PBE0": 5.76, "r2SCAN": 4.54, "r2SCAN_in_the_large_cell": 4.58}, "below_conduction_band_in_HSE06_eV": 0.34}], "parts_alone": {"S_O": {"stable_charges_in_HSE06": [8, 6, 4, 2, 0, -1], "charge_transition_levels": [{"transition": "(+8/+6)", "above_valence_band_eV": {"HSE06": 0.42, "PBE0": 0.8, "r2SCAN": -0.34, "r2SCAN_in_the_large_cell": -0.28}, "below_conduction_band_in_HSE06_eV": 5.27}, {"transition": "(+6/+4)", "above_valence_band_eV": {"HSE06": 1.02, "PBE0": 1.39, "r2SCAN": 0.22, "r2SCAN_in_the_large_cell": 0.23}, "below_conduction_band_in_HSE06_eV": 4.67}, {"transition": "(+4/+2)", "above_valence_band_eV": {"HSE06": 1.46, "PBE0": 1.84, "r2SCAN": 0.67, "r2SCAN_in_the_large_cell": 0.69}, "below_conduction_band_in_HSE06_eV": 4.22}, {"transition": "(+2/0)", "above_valence_band_eV": {"HSE06": 2.02, "PBE0": 2.41, "r2SCAN": 1.23, "r2SCAN_in_the_large_cell": 1.24}, "below_conduction_band_in_HSE06_eV": 3.66}, {"transition": "(0/-1)", "above_valence_band_eV": {"HSE06": 5.57, "PBE0": 5.98, "r2SCAN": 4.71}, "below_conduction_band_in_HSE06_eV": 0.12}], "levels_of_metastable_charges_between": [{"transition": "(+8/+7)", "above_valence_band_eV": {"HSE06": 1.33, "r2SCAN": 0.43}, "below_conduction_band_in_HSE06_eV": 4.35}, {"transition": "(+6/+5)", "above_valence_band_eV": {"HSE06": 1.72, "r2SCAN": 0.73}, "below_conduction_band_in_HSE06_eV": 3.97}, {"transition": "(+5/+4)", "above_valence_band_eV": {"HSE06": 0.32, "r2SCAN": -0.29}, "below_conduction_band_in_HSE06_eV": 5.37}, {"transition": "(+4/+3)", "above_valence_band_eV": {"HSE06": 2.04, "PBE0": 2.42, "r2SCAN": 1.09, "r2SCAN_in_the_large_cell": 1.15}, "below_conduction_band_in_HSE06_eV": 3.64}, {"transition": "(+3/+2)", "above_valence_band_eV": {"HSE06": 0.88, "PBE0": 1.25, "r2SCAN": 0.25, "r2SCAN_in_the_large_cell": 0.24}, "below_conduction_band_in_HSE06_eV": 4.8}, {"transition": "(+2/+1)", "above_valence_band_eV": {"HSE06": 2.51, "PBE0": 2.9, "r2SCAN": 1.58, "r2SCAN_in_the_large_cell": 1.61}, "below_conduction_band_in_HSE06_eV": 3.18}, {"transition": "(+1/0)", "above_valence_band_eV": {"HSE06": 1.54, "PBE0": 1.92, "r2SCAN": 0.88, "r2SCAN_in_the_large_cell": 0.87}, "below_conduction_band_in_HSE06_eV": 4.15}]}, "v_O": {"stable_charges_in_HSE06": [2, 1, 0, -1, -2], "charge_transition_levels": [{"transition": "(+2/+1)", "above_valence_band_eV": {"HSE06": 3.63, "PBE0": 4.01, "r2SCAN": 2.85, "r2SCAN_in_the_large_cell": 2.85}, "below_conduction_band_in_HSE06_eV": 2.05}, {"transition": "(+1/0)", "above_valence_band_eV": {"HSE06": 4.02, "PBE0": 4.4, "r2SCAN": 3.3, "r2SCAN_in_the_large_cell": 3.3}, "below_conduction_band_in_HSE06_eV": 1.67}, {"transition": "(0/-1)", "above_valence_band_eV": {"HSE06": 5.32, "PBE0": 5.72, "r2SCAN": 4.47, "r2SCAN_in_the_large_cell": 4.47}, "below_conduction_band_in_HSE06_eV": 0.37}, {"transition": "(-1/-2)", "above_valence_band_eV": {"HSE06": 5.64, "PBE0": 6.05, "r2SCAN": 4.76, "r2SCAN_in_the_large_cell": 4.76}, "below_conduction_band_in_HSE06_eV": 0.05}]}}, "states": [{"method": "HSE06", "charge": 8, "stable_for_fermi_levels_eV": [0.0, 0.61], "net_spin_μB": 0, "structure": "One S lies between the sites, with 3 O at 1.50 to 1.55 Å and 4 Hf at 2.65 to 2.93 Å. A 3-fold site of O is empty, 1.42 Å from the S. A 3-fold site of O is empty, 2.73 Å from the S. The two empty sites are 3.95 Å apart. Of the host's other atoms, these have drawn apart: O–Hf from 2.16 to 2.81 Å, O–Hf from 2.14 to 2.81 Å and O–Hf from 2.14 to 2.94 Å.", "energy_eV": {"HSE06": 223.642}, "of_which_Kumagai_Oba_correction_eV": 5.835, "nearest_atoms": ["S 0.27 -0.52 0.18", "O 0.04 0.78 0.90", "O -0.17 -0.29 -1.25", "O 1.79 -0.76 -0.04", "O 2.43 1.64 -0.21", "O -2.69 -1.07 -0.09", "Hf -1.57 3.13 -1.22", "Hf 1.23 2.86 1.01", "Hf 1.87 0.56 -1.92", "Hf -1.49 -2.38 -1.24", "O -0.59 3.48 0.61", "Hf 1.26 -2.78 1.16", "Hf -2.15 0.13 1.56", "O 0.34 -3.02 -0.78", "O -0.97 -0.66 3.00", "O 0.70 1.27 -3.29", "O -0.14 4.38 -1.92", "O 1.71 -1.17 2.44", "O -0.13 -3.99 1.75", "O -1.97 1.59 -2.57", "O -2.43 -3.69 0.00", "O 2.17 4.22 -0.18"], "next_state_found": {"method": "HSE06", "higher_by_eV": {"HSE06": 0.18}, "net_spin_μB": 0, "structure": "One S lies between the sites, with 3 O at 1.53 to 1.59 Å and 4 Hf at 2.72 to 2.99 Å. A 3-fold site of O is empty, 2.96 Å from the S. A 3-fold site of O is empty, 2.31 Å from the S. The two empty sites are 5.06 Å apart. Of the host's other atoms, these have drawn apart: Hf–O from 2.04 to 2.88 Å, O–Hf from 2.16 to 3.21 Å and Hf–O from 2.14 to 2.84 Å."}}, {"method": "HSE06", "charge": 7, "stable_for_fermi_levels_eV": null, "net_spin_μB": 1, "structure": "One S lies between the sites, with 2 O at 1.51 to 1.52 Å and 4 Hf at 2.60 to 3.00 Å. A 3-fold site of O is empty, 1.29 Å from the S. A 3-fold site of O is empty, 2.75 Å from the S. The two empty sites are 3.95 Å apart. Of the host's other atoms, these have drawn apart: O–Hf from 2.14 to 2.95 Å. Its largest moments, in μB, are 0.45 on S, 0.15 on O and 0.12 on O.", "energy_eV": {"HSE06": 224.958}, "of_which_Kumagai_Oba_correction_eV": 4.562}, {"method": "HSE06", "charge": 6, "stable_for_fermi_levels_eV": [0.61, 0.67], "net_spin_μB": 0, "structure": "One S lies between the sites, with 2 O at 1.57 to 1.58 Å and 4 Hf at 2.44 to 3.09 Å. A 3-fold site of O is empty, 1.15 Å from the S. A 3-fold site of O is empty, 2.88 Å from the S. The two empty sites are 3.95 Å apart. Of the host's other atoms, these have drawn apart: O–Hf from 2.14 to 2.99 Å.", "energy_eV": {"HSE06": 224.869}, "of_which_Kumagai_Oba_correction_eV": 3.356, "nearest_atoms": ["S 0.03 -0.50 0.39", "O -0.02 -0.17 -1.14", "O 0.11 0.88 1.17", "O 2.54 1.56 -0.20", "Hf -1.46 3.13 -1.32", "Hf 1.44 -2.64 0.92", "Hf -1.41 -2.32 -1.32", "Hf 1.33 2.81 0.96", "O 0.44 -2.96 -0.93", "Hf 1.98 0.38 -1.84", "O -0.47 3.50 0.50", "Hf -2.10 0.09 1.43", "O 0.82 1.17 -3.31", "O -2.78 -1.07 -0.24", "O -0.92 -0.68 2.96", "O 2.47 -1.02 -0.35", "O -0.03 4.39 -2.01", "O 0.02 -3.91 1.60", "O 1.89 -1.12 2.31", "O -1.88 1.61 -2.68", "O -2.32 -3.66 -0.09", "O 2.28 4.16 -0.28"], "next_state_found": {"method": "HSE06", "higher_by_eV": {"HSE06": 0.02}, "net_spin_μB": 0, "structure": "One S lies between the sites, with 2 O at 1.57 to 1.59 Å and 4 Hf at 2.59 to 3.00 Å. A 3-fold site of O is empty, 1.52 Å from the S. A 4-fold site of O is empty, 1.87 Å from the S. The two empty sites are 2.99 Å apart. Of the host's other atoms, these have drawn apart: Hf–O from 2.14 to 2.81 Å."}}, {"method": "HSE06", "charge": 5, "stable_for_fermi_levels_eV": null, "net_spin_μB": 1, "structure": "One S lies between the sites, with 1 O at 1.60 Å and 4 Hf at 2.60 to 2.86 Å. A 3-fold site of O is empty, 1.22 Å from the S. A 3-fold site of O is empty, 2.09 Å from the S. The two empty sites are 2.83 Å apart. Of the host's other atoms, these have drawn apart: Hf–O from 2.14 to 2.87 Å. Its largest moments, in μB, are 0.48 on S and 0.23 on O.", "energy_eV": {"HSE06": 226.171}, "of_which_Kumagai_Oba_correction_eV": 2.241}, {"method": "HSE06", "charge": 4, "stable_for_fermi_levels_eV": [0.67, 1.59], "net_spin_μB": 0, "structure": "One S lies between the sites, with 1 O at 1.67 Å and 4 Hf at 2.46 to 2.90 Å. A 3-fold site of O is empty, 1.15 Å from the S. A 3-fold site of O is empty, 2.03 Å from the S. The two empty sites are 2.83 Å apart. Of the host's other atoms, these have drawn apart: Hf–O from 2.14 to 2.84 Å.", "energy_eV": {"HSE06": 226.204}, "of_which_Kumagai_Oba_correction_eV": 1.435, "nearest_atoms": ["S 0.15 0.20 -0.51", "O 0.04 0.23 -2.18", "O 2.16 -1.81 1.54", "Hf 1.54 2.36 0.06", "Hf 1.47 -3.06 -0.07", "Hf -1.20 2.01 -2.17", "Hf 0.96 -0.64 2.76", "O -0.74 0.31 2.03", "Hf -2.00 -0.36 0.53", "O 0.60 2.86 -1.79", "O -2.66 0.78 -1.11", "O 2.60 0.75 -1.19", "O -0.39 -3.82 -0.13", "O -0.26 -2.17 3.30", "O 0.18 3.67 0.76", "O 0.69 -2.31 -1.85", "O 2.03 0.86 1.47", "Hf 1.95 -0.80 -2.54", "O -2.16 3.38 -0.94", "O -2.24 -1.80 -0.94"], "next_state_found": {"method": "HSE06", "higher_by_eV": {"HSE06": 0.17}, "net_spin_μB": 0, "structure": "One S lies between the sites, with 1 O at 1.68 Å and 4 Hf at 2.47 to 3.12 Å. A 3-fold site of O is empty, 2.10 Å from the S. A 3-fold site of O is empty, 1.22 Å from the S. The two empty sites are 2.83 Å apart."}}, {"method": "HSE06", "charge": 3, "stable_for_fermi_levels_eV": null, "net_spin_μB": 1, "structure": "One S lies between the sites, with 4 Hf at 2.43 to 2.94 Å and 8 O at 2.45 to 3.03 Å. A 3-fold site of O is empty, 1.91 Å from the S. A 3-fold site of O is empty, 1.24 Å from the S. The two empty sites are 2.83 Å apart. Its largest moments, in μB, are 0.56 on S and 0.27 on O.", "energy_eV": {"HSE06": 228.393}, "of_which_Kumagai_Oba_correction_eV": 0.883}, {"method": "HSE06", "charge": 2, "stable_for_fermi_levels_eV": [1.59, 4.29], "net_spin_μB": 0, "structure": "One S lies between the sites, with 4 Hf at 2.43 to 2.70 Å and 6 O at 2.64 to 3.14 Å. A 3-fold site of O is empty, 1.36 Å from the S. A 3-fold site of O is empty, 1.67 Å from the S. The two empty sites are 2.79 Å apart.", "energy_eV": {"HSE06": 229.383}, "of_which_Kumagai_Oba_correction_eV": 0.409, "nearest_atoms": ["S 0.13 0.30 0.24", "Hf 1.54 -1.69 1.40", "Hf -1.56 1.05 1.95", "Hf 2.05 1.42 -1.08", "Hf -0.64 1.00 -3.43", "Hf -1.21 -1.48 -0.72", "O -1.95 -0.21 -2.29", "O 1.10 1.91 -2.91", "O -2.60 -0.18 0.34", "O -0.62 0.12 3.57", "O 0.62 -2.35 -0.42", "O 2.74 -0.12 0.23", "O 0.21 -3.01 2.18", "O 0.55 -0.56 -3.95", "O 0.16 2.18 2.30", "O 0.78 2.95 -0.47", "O -1.63 2.45 -2.12", "O 2.10 -0.20 2.80", "O -2.13 -2.80 0.50", "O 2.95 -0.16 -2.35"], "next_state_found": {"method": "HSE06", "higher_by_eV": {"HSE06": 0.11}, "net_spin_μB": 0, "structure": "One S lies between the sites, with 5 Hf at 2.39 to 2.99 Å and 7 O at 2.71 to 3.06 Å. A 3-fold site of O is empty, 1.82 Å from the S. A 3-fold site of O is empty, 1.25 Å from the S. The two empty sites are 2.83 Å apart."}}, {"method": "HSE06", "charge": 1, "stable_for_fermi_levels_eV": [4.29, 4.43], "net_spin_μB": 1, "structure": "One S lies 0.95 Å from a 3-fold site of O, with 4 Hf at 2.37 to 2.93 Å and 6 O at 2.75 to 2.96 Å. A 3-fold site of O is empty, 2.14 Å from the S. Its largest moments, in μB, are 0.22 on Hf, 0.21 on Hf and 0.12 on Hf.", "energy_eV": {"HSE06": 233.673}, "of_which_Kumagai_Oba_correction_eV": 0.113, "nearest_atoms": ["S -0.40 0.98 -0.16", "Hf -1.40 -2.09 -0.13", "Hf 1.17 -1.67 2.10", "Hf 1.89 0.54 -0.59", "O 2.66 -0.53 1.05", "O -0.57 -2.66 1.73", "Hf -1.43 3.25 -0.02", "Hf -0.90 0.88 -2.73", "O 0.89 -0.13 -2.38", "O 0.00 -0.11 2.72", "O -2.05 -0.68 -1.59", "O -0.13 -3.51 -0.84", "O -2.38 2.10 -1.74", "O -0.73 2.71 1.99", "O -2.46 -0.54 1.09", "Hf -1.73 0.98 2.46", "O 2.22 -3.19 0.87", "O -2.97 2.03 0.89"], "next_state_found": {"method": "HSE06", "higher_by_eV": {"HSE06": 0.05}, "net_spin_μB": 1, "structure": "One S lies between the sites, with 4 Hf at 2.44 to 2.62 Å and 6 O at 2.61 to 3.05 Å. A 3-fold site of O is empty, 1.16 Å from the S. A 3-fold site of O is empty, 1.95 Å from the S. The two empty sites are 2.79 Å apart. Its largest moments, in μB, are 0.24 on Hf, 0.23 on Hf and 0.11 on Hf."}}, {"method": "HSE06", "charge": 0, "stable_for_fermi_levels_eV": [4.43, 5.35], "net_spin_μB": 0, "structure": "One S lies 0.79 Å from a 3-fold site of O, with 4 Hf at 2.36 to 2.85 Å and 7 O at 2.68 to 2.97 Å. A 3-fold site of O is empty, 2.30 Å from the S.", "energy_eV": {"HSE06": 238.1}, "of_which_Kumagai_Oba_correction_eV": 0, "nearest_atoms": ["S -0.09 0.61 0.97", "Hf 1.18 0.81 -1.57", "Hf -1.57 -1.67 -1.24", "Hf 1.00 -1.48 0.85", "Hf -2.30 1.45 1.34", "O -0.83 -2.33 0.62", "O 2.47 -0.20 -0.07", "Hf 0.41 0.96 3.54", "O -1.09 3.09 0.75", "O 0.49 0.22 -3.50", "O 1.95 -0.26 2.58", "O -0.51 1.92 -1.87", "O -0.44 -3.19 -1.97", "O 1.51 2.52 2.38", "O -2.28 -0.22 -2.64", "O -1.37 1.96 3.23", "O 1.93 2.38 -0.26", "O -2.78 -0.10 -0.05"], "next_state_found": {"method": "HSE06", "higher_by_eV": {"HSE06": 0.04}, "net_spin_μB": 0, "structure": "One S lies between the sites, with 4 Hf at 2.41 to 2.61 Å and 7 O at 2.60 to 3.11 Å. A 3-fold site of O is empty, 1.05 Å from the S. A 3-fold site of O is empty, 2.13 Å from the S. The two empty sites are 2.79 Å apart."}}, {"method": "HSE06", "charge": -1, "stable_for_fermi_levels_eV": null, "net_spin_μB": 1, "structure": "One S lies 0.78 Å from a 3-fold site of O, with 4 Hf at 2.37 to 3.01 Å and 7 O at 2.72 to 3.03 Å. A 3-fold site of O is empty, 2.31 Å from the S. Its largest moments, in μB, are 0.40 on Hf.", "energy_eV": {"HSE06": 243.455}, "of_which_Kumagai_Oba_correction_eV": 0.058}, {"method": "HSE06", "charge": -2, "stable_for_fermi_levels_eV": [5.35, 5.69], "net_spin_μB": 0, "structure": "One S lies between the sites, with 4 Hf at 2.39 to 2.49 Å and 6 O at 2.54 to 3.06 Å. A 3-fold site of O is empty, 1.27 Å from the S. A 3-fold site of O is empty, 1.98 Å from the S. The two empty sites are 2.79 Å apart.", "energy_eV": {"HSE06": 248.804}, "of_which_Kumagai_Oba_correction_eV": 0.275, "nearest_atoms": ["S 0.24 -0.33 0.44", "Hf 1.76 -1.29 -1.28", "Hf 1.37 1.69 1.32", "Hf -1.13 1.24 -0.77", "Hf -1.60 -0.91 1.86", "Hf -0.63 -0.88 -3.42", "O -2.19 0.20 -2.43", "O 2.71 0.15 0.10", "O 0.59 2.38 -0.50", "O 1.08 -1.96 -3.16", "O 0.08 -2.26 2.27", "O -2.77 0.09 0.14", "O -0.76 -0.28 3.68", "O 0.53 0.58 -4.18", "O 0.21 3.20 2.08", "O 0.69 -2.97 -0.62", "O -1.72 -2.47 -2.23", "O 2.06 0.20 2.76"], "next_state_found": {"method": "HSE06", "higher_by_eV": {"HSE06": 0.18}, "net_spin_μB": 0, "structure": "One S lies 0.62 Å from a 3-fold site of O, with 4 Hf at 2.34 to 3.12 Å and 5 O at 2.73 to 2.99 Å. A 4-fold site of O is empty, 2.58 Å from the S."}}, {"method": "HSE06", "charge": -3, "stable_for_fermi_levels_eV": null, "net_spin_μB": 1, "structure": "One S lies 0.59 Å from a 3-fold site of O, with 4 Hf at 2.36 to 3.17 Å and 5 O at 2.69 to 2.88 Å. A 4-fold site of O is empty, 2.87 Å from the S. Its largest moments, in μB, are 0.23 on Hf and 0.16 on Hf.", "energy_eV": {"HSE06": 254.673}, "of_which_Kumagai_Oba_correction_eV": 0.735}, {"method": "HSE06", "charge": -4, "stable_for_fermi_levels_eV": null, "net_spin_μB": 0, "structure": "One S lies 0.58 Å from a 3-fold site of O, with 5 Hf at 2.43 to 3.08 Å and 7 O at 2.68 to 3.08 Å. A 3-fold site of O is empty, 2.94 Å from the S. Of the host's other atoms, these have drawn together: Hf–Hf from 3.91 to 2.93 Å and Hf–Hf from 4.02 to 3.32 Å. Of the host's other atoms, these have drawn apart: Hf–O from 2.25 to 3.21 Å and Hf–O from 2.16 to 3.03 Å.", "energy_eV": {"HSE06": 260.384}, "of_which_Kumagai_Oba_correction_eV": 1.171}, {"method": "HSE06", "charge": -5, "stable_for_fermi_levels_eV": null, "net_spin_μB": 1, "structure": "One S lies 0.51 Å from a 3-fold site of O, with 5 Hf at 2.44 to 3.13 Å and 7 O at 2.67 to 3.06 Å. A 3-fold site of O is empty, 2.84 Å from the S. Of the host's other atoms, these have drawn together: Hf–Hf from 3.91 to 2.98 Å and Hf–Hf from 4.02 to 3.18 Å. Of the host's other atoms, these have drawn apart: Hf–O from 2.25 to 3.35 Å and Hf–O from 2.16 to 3.05 Å. Its largest moments, in μB, are 0.17 on Hf.", "energy_eV": {"HSE06": 266.439}, "of_which_Kumagai_Oba_correction_eV": 1.877}, {"method": "HSE06", "charge": -6, "stable_for_fermi_levels_eV": null, "net_spin_μB": 0, "structure": "One S lies 0.50 Å from a 3-fold site of O, with 5 Hf at 2.45 to 3.12 Å and 7 O at 2.66 to 3.08 Å. A 3-fold site of O is empty, 2.83 Å from the S. Of the host's other atoms, these have drawn together: Hf–Hf from 3.91 to 2.96 Å, Hf–Hf from 4.02 to 3.38 Å, Hf–Hf from 4.02 to 3.08 Å and Hf–Hf from 5.18 to 4.19 Å. Of the host's other atoms, these have drawn apart: Hf–O from 2.25 to 3.43 Å and Hf–O from 2.16 to 3.12 Å.", "energy_eV": {"HSE06": 272.497}, "of_which_Kumagai_Oba_correction_eV": 2.731}, {"method": "HSE06", "charge": -7, "stable_for_fermi_levels_eV": null, "net_spin_μB": 1, "structure": "One S lies 0.49 Å from a 3-fold site of O, with 5 Hf at 2.47 to 3.14 Å and 7 O at 2.67 to 3.07 Å. A 3-fold site of O is empty, 2.83 Å from the S. Of the host's other atoms, these have drawn together: Hf–Hf from 4.02 to 3.10 Å and Hf–Hf from 3.91 to 2.97 Å. Of the host's other atoms, these have drawn apart: Hf–O from 2.16 to 3.11 Å and Hf–O from 2.25 to 3.41 Å. Its largest moments, in μB, are 0.31 on Hf.", "energy_eV": {"HSE06": 278.813}, "of_which_Kumagai_Oba_correction_eV": 3.564}, {"method": "HSE06", "charge": -8, "stable_for_fermi_levels_eV": null, "net_spin_μB": 0, "structure": "One S lies 0.48 Å from a 3-fold site of O, with 5 Hf at 2.47 to 3.15 Å and 7 O at 2.67 to 3.07 Å. A 3-fold site of O is empty, 2.83 Å from the S. Of the host's other atoms, these have drawn together: Hf–Hf from 4.02 to 3.12 Å and Hf–Hf from 3.91 to 2.97 Å. Of the host's other atoms, these have drawn apart: Hf–O from 2.16 to 3.11 Å and Hf–O from 2.25 to 3.39 Å.", "energy_eV": {"HSE06": 285.25}, "of_which_Kumagai_Oba_correction_eV": 4.562}], "search": {"charges_tried": [-8, -7, -6, -5, -4, -3, -2, -1, 0, 1, 2, 3, 4, 5, 6, 7, 8], "r2SCAN_relaxations_in_the_small_cell": 1081, "r2SCAN_relaxations_in_the_main_cell": 131, "HSE06_relaxations": 74}, "host_crystal": {"lattice": "relaxed in r²SCAN", "primitive_cell_Å": ["5.1140 0.0000 -0.0063", "0.0000 5.1815 0.0000", "-0.8642 0.0000 5.2243"], "atoms_Å": ["Hf 0.8923 0.2168 1.5230", "Hf 3.3574 4.9648 3.6950", "Hf 3.7896 2.8075 1.0828", "Hf 0.4602 2.3740 4.1351", "O -0.1845 3.8465 2.7241", "O 4.4343 1.3350 2.4938", "O 4.0022 1.2557 5.1060", "O 0.2476 3.9258 0.1120", "O 1.6318 0.8613 3.4243", "O 2.6180 4.3202 1.7937", "O 2.1859 3.4521 4.4058", "O 2.0639 1.7294 0.8121"], "static_permittivity_in_r2SCAN_xx_yy_zz": [19.8, 18.3, 15.0], "supercells": {"small": {"atoms": 96, "nearest_image_Å": 10.6}, "main": {"atoms": 144, "nearest_image_Å": 12.4, "matrix": [[-1, 2, -1], [1, 2, 1], [2, -1, -1]], "k_point": [0.23, -0.23, -0.208]}, "large": {"atoms": 288, "nearest_image_Å": 15.9}}}, "notes_on_the_results": {"notes_with_values_in_HSE06_unless_they_name_another_method": ["S_O–v_O(+8) was, in r²SCAN, 0.56 eV lower with its parts further apart, which isn't counted.", "S_O–v_O(+8) has rearranged so that its parts' sites are 3.95 Å apart, against 2.53 Å for the nearest such sites, so its binding and levels aren't those of a plain pair on nearest sites. One on neighbouring sites was 0.30 eV higher.", "S_O–v_O(+8) has a charge correction of 5.8 eV, so its energy is less sure.", "S_O–v_O(+8) fits a point charge poorly, so its correction may be off by 0.5 eV, by a rough estimate.", "S_O–v_O(+6) was, in r²SCAN, 0.36 eV lower with its parts further apart, which isn't counted.", "S_O–v_O(+6) has rearranged so that its parts' sites are 3.95 Å apart, against 2.53 Å for the nearest such sites, so its binding and levels aren't those of a plain pair on nearest sites. One on neighbouring sites was 0.02 eV higher.", "S_O–v_O(+6) has a charge correction of 3.4 eV, so its energy is less sure.", "S_O–v_O(+6) fits a point charge poorly, so its correction may be off by 0.2 eV, by a rough estimate.", "S_O–v_O(+6) has a state in which atoms of the host have joined or left their sites, which isn't counted, whether the host or a guest holds the further holes. It would lie under the less positive charges for a Fermi level below 0.86 eV. The state that is given lies 0.38 eV above it.", "S_O–v_O(+8) has a state in which atoms of the host have joined or left their sites, which isn't counted, whether the host or a guest holds the further holes. It would lie under the less positive charges for a Fermi level below 0.76 eV. The state that is given lies 0.47 eV above it.", "S_O(+8) moves, in r²SCAN, by -0.21 eV in the large cell, so its energy isn't converged with the size.", "S_O(+8) has a charge correction of 6.5 eV, so its energy is less sure.", "S_O(+8) fits a point charge poorly, so its correction may be off by 0.3 eV, by a rough estimate.", "S_O(+6) has more of the host's atoms off their sites than at 0, so its further carriers may be held by the rearranged host as much as by the defect.", "S_O(+6) has a charge correction of 3.7 eV, so its energy is less sure.", "S_O(+6) fits a point charge poorly, so its correction may be off by 0.2 eV, by a rough estimate.", "S_O(+6) has a state in which atoms of the host have joined or left their sites, which isn't counted, whether the host or a guest holds the further holes. It would lie under the less positive charges for a Fermi level below 1.60 eV. The state that is given lies 1.44 eV above it.", "v_O(-2) has another spin within 0.1 eV, so its spin is undecided.", "The search of S_O–v_O went no further than +8, its own limit, though its parts alone reach +10 in all, so near the valence band a level may be missing and the binding too weak.", "In HSE06 the host traps a hole by itself, 0.10 eV from the band's edge, so a further one that a defect holds no more than 0.05 eV deeper isn't counted."]}, "run_times": ["search of many r²SCAN relaxations, four at a time, in the small cell, 21 runs (95 to 96 atoms): 2,265 to 6,856 s each on 16 vCPUs (AMD EPYC, Intel Xeon).", "r²SCAN relaxation, in the main cell, 132 runs: 73 to 875 s each on 8 vCPUs (AMD EPYC, Intel Xeon).", "HSE06 band edges, in the primitive cell (12 atoms): 17 s on 32 vCPUs (AMD EPYC).", "r²SCAN band edges, in the primitive cell, 2 runs (12 atoms): 8 to 42 s each on 32 vCPUs (AMD EPYC).", "HSE06 relaxation, in the main cell, 75 runs: 7 to 34 s each on one H100.", "r²SCAN relaxation, in the large cell: 94 s on 32 vCPUs (AMD EPYC).", "r²SCAN relaxation, in the large cell, 9 runs: 8 to 14 s each on one H100.", "PBE0 relaxation, in the main cell, 10 runs: 6 to 11 s each on one H100.", "PBE0 band edges, in the primitive cell (12 atoms): 15 s on 32 vCPUs (AMD EPYC)."]}